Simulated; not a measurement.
{"formula": "CdSiP2", "space_group": "I-42d", "property": "the elastic constants, and the bulk, shear and Young's moduli", "method": {"name": "small strains, starting from the crystal as relaxed in rVV10", "program": "VASP 6.6.1", "run_in": "rVV10", "as_run": ["VASP strained the relaxed crystal, in rVV10."], "in_general": "The cell is strained slightly along each independent direction, its atoms are relaxed, and the elastic constants are read from the stresses, in the ground state's own method and magnetic order. The moduli are Hill's means for a dense polycrystal at 0 K. They say how a perfect crystal gives at first, and nothing of when it yields or breaks. Our DFT code, VASP or ABINIT gives the forces and stresses, and our own scripts fit the constants to them. Outside our DFT code they also relax the atoms, and they correct VASP's stress for its cutoff."}, "notes": ["VASP strained the relaxed crystal, in rVV10."], "structure": {"cell": {"a": 5.742, "c": 10.626}, "sites": [["Cd", "4a", 0, 0, 0], ["Si", "4b", 0, 0, 0.5], ["P", "8d", 0.2957, 0.25, 0.125]], "relaxed_in": "rVV10", "starting_structure": "a calculated one from the Open Quantum Materials Database"}, "values": {"bulk_modulus_in_GPa": 74, "shear_modulus_in_GPa": 39, "Young's_modulus_in_GPa": 99}, "notes_on_the_results": {"notes": ["Elastic constants in GPa (atoms relaxed under strains of about 1%, x along a and y in the plane of a and b): C₁₁ = 114, C₁₂ = 52.9, C₁₃ = 58.9, C₃₃ = 99.1, C₄₄ = 52.7, C₆₆ = 48.9.", "A polycrystal, by Hill's mean: bulk modulus 74.1 GPa, shear modulus 38.7 GPa, Young's modulus 99.0 GPa, Poisson's ratio 0.28."]}, "run_times": {"this_calculation": ["The learned potential PET-OMat, finite-difference Hessian to precondition DFT's relaxation, 4 runs (8 atoms): 9 to 11 s each on 4 vCPUs (AMD EPYC), summing to 41 s.", "VASP, rVV10 relaxation in a fixed cell for the elastic constants, 4 runs (8 atoms, 5×5×5 k-mesh): from 63 s (2 steps) to 4.0 min (3 steps) on 16 vCPUs, summing to 7.7 min.", "Together these used 2.1 vCPU-hours."]}}